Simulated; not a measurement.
{"formula": "Zn3P2S8", "space_group": "P-4n2", "property": "relaxed structure and ground state", "method": {"name": "BEEF-vdW", "program": "VASP 6.6.1", "in_general": "The crystal is relaxed with density functional theory in VASP, a plane-wave PAW code, using BEEF-vdW, a nonlocal van der Waals functional that was trained on molecules, solids and surfaces, with spin. DFT starts from a learned potential's guess (PET-MAD or PET-OMat) where that lies near the starting structure, and from the starting structure too where the guess goes far. A few collinear magnetic orders are tried wherever a moment survives, and the relaxation keeps the starting symmetry unless such an order lowers it. All this is at 0 K, for perfectly ordered crystals, without zero-point energy, spin–orbit coupling or a Hubbard U. VASP gives the energies, forces and stresses, and our own optimiser moves the atoms and the cell, with the stress corrected for the finite cutoff."}, "values": {"volume_Å3_per_atom": 22.41, "density_g_per_cm3": 2.93, "formation_energy_eV_per_atom": -0.484, "band_gap_eV": 2.48, "least_direct_gap_eV": 2.48, "magnetic_order": "none"}, "structure": {"cell": {"a": 7.941, "c": 9.24}, "sites": [["Zn", "2a", 0, 0, 0], ["Zn", "4h", 0, 0.5, 0.0166], ["P", "4f", 0.2424, 0.2576, 0.25], ["S", "8i", 0.0247, 0.749, 0.8604], ["S", "8i", 0.0336, 0.2373, 0.3745]], "relaxed_in": "BEEF-vdW", "starting_structure": "a measured one from the Crystallography Open Database", "before_relaxation": {"space_group": "P-4n2", "cell": {"a": 7.823, "c": 9.053}, "sites": [["Zn", "2a", 0, 0, 0], ["Zn", "4h", 0, 0.5, 0.0191], ["P", "4f", 0.2446, 0.2554, 0.25], ["S", "8i", 0.0216, 0.747, 0.8615], ["S", "8i", 0.0325, 0.234, 0.374]]}}, "measured": ["Measured at an unlisted temperature: a = 7.823 Å and c = 9.053 Å (Jörgens et al., Zeitschrift für anorganische und allgemeine Chemie 628, 1765, 2002; COD 1531661). The relaxed volume is 5.2% larger. In the measured cell, the relaxed fractional coordinates put every atom within 0.04 Å of its measured place."], "notes_on_the_results": {"notes": ["Relaxed Zn₃P₂S₈: space group P-4n2, 26 atoms in the primitive cell, 22.41 Å³ per atom, 2.93 g/cm³", "Neighbours: Zn1 has 4 S at 2.38 Å [ZnS₄ tetrahedron, angles 107 to 114°]. Zn2 has 4 S (2 at 2.33 and 2 at 2.46 Å) [ZnS₄ tetrahedron, angles 103 to 129°]. P has 4 S (2 at 2.02 and 2 at 2.11 Å). S1 has 1 P at 2.11 Å and 2 Zn at 2.38 and 2.46 Å. S2 has 1 P at 2.02 Å and 1 Zn at 2.33 Å (P–S–Zn 106°). The shortest Zn–Zn distance is 3.97 Å.", "Formation energy: −0.484 eV per atom, from hcp Zn (space group P6_3/mmc), black P (space group Cmce; measured enthalpies usually start from red P or else from white P, which lies higher) and orthorhombic S₈ (space group Fddd).", "Magnetism: no moments survive from a start with parallel spins.", "Band gap (BEEF-vdW): 2.48 eV, direct, at Γ."]}, "run_times": {"this_calculation": ["The learned potential PET-MAD, first guess at the structure, which DFT may not use (26 atoms): 10 s on 4 vCPUs (AMD EPYC).", "VASP, BEEF-vdW single point, 2 runs (26 atoms): 1.7 min (8 k-points, spin-polarised, light settings) and 1.7 min (36 k-points) on 32 vCPUs (AMD EPYC).", "The learned potential PET-OMat, finite-difference Hessian to precondition DFT's relaxation (26 atoms): 11 s on 4 vCPUs (AMD EPYC).", "VASP, BEEF-vdW relaxation (26 atoms, 8 k-points, 3 steps): 2.8 min on 32 vCPUs (AMD EPYC).", "VASP, BEEF-vdW single point with band energies (26 atoms, 3×3×3 k-mesh, bands at 32 k-points): 3.4 min on 32 vCPUs (AMD EPYC).", "Together these used 5.1 vCPU-hours."]}}